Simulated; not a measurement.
{"formula": "NiPtSe4", "space_group": "P2/m", "property": "relaxed structure and formation energy", "method": {"name": "r²SCAN+rVV10", "program": "dft", "known_error": "On layered crystals in our tests, it missed measured formation enthalpies by 0.08 eV per atom and volumes by 1.9% on average. Its competing phases and elements may have used any of our builds. Put on one zero, their energies agreed within 0.13 meV per atom in nine of ten, but about one magnetic run in fifty ended in another state."}, "notes": ["A learned potential took the relaxation's first steps, and DFT finished it. No distortion of lower symmetry was looked for, except any that an order of spins or orbitals brings, so the crystal may be unstable against one.", "The values with spin–orbit coupling rest on a further run, with no atom moved and the spins started along c. All the others leave it out.", "The hull is built from a list of measured and predicted phases of these elements, in the same method. Most of those were relaxed by a learned potential and then loosely by DFT, which in a few left the potential's cell as it was.", "In our tests the cohesive energies of 22 transition metals missed by 0.4 eV per atom on average, and a compound carries its elements' errors in proportion.", "The states at the Fermi level are averaged over about 0.1 eV.", "A label such as Se1 counts that element's sites, in the structure's order.", "The formation energy is relative to ferromagnetic fcc Ni, fcc Pt and trigonal Se.", "Our list of phases has no other structure of this formula, so none was compared."], "caution": "Some of these results are doubtful; see the notes after them.", "structure": {"cell": {"a": 5.066, "b": 3.649, "c": 6.319, "beta": 90.2}, "sites": [["Ni", "1a", 0, 0, 0], ["Pt", "1f", 0, 0.5, 0.5], ["Se", "2m", 0.2576, 0, 0.6758], ["Se", "2n", 0.2402, 0.5, 0.1562]], "relaxed_in": "r²SCAN+rVV10", "before_relaxation": {"source": "a calculated one from the Alexandria database", "space_group": "P2/m", "cell": {"a": 5.082, "b": 3.706, "c": 6.414, "beta": 90.05}, "sites": [["Ni", "1a", 0, 0, 0], ["Pt", "1f", 0, 0.5, 0.5], ["Se", "2m", 0.2555, 0, 0.6765], ["Se", "2n", 0.2387, 0.5, 0.1553]]}}, "values": {"formation_energy_eV_per_atom": -0.375, "energy_above_hull_meV_per_atom": 19, "cohesive_energy_eV_per_atom": 4.02, "band_gap_eV": 0.0, "states_at_fermi_level_per_eV_per_atom": 0.32, "unenhanced_sommerfeld_coefficient_mJ_per_K2_per_mol_of_atoms": 0.75, "density_g_per_cm3": 8.1, "volume_Å3_per_atom": 19.47, "magnetic_order": "ferromagnetic", "kind_of_order_is_decided_in_this_method": false, "net_moment_μB_per_formula_unit": 0.23, "formation_energy_with_spin_orbit_eV_per_atom": -0.371, "band_gap_with_spin_orbit_eV": 0.0, "states_at_fermi_level_with_spin_orbit_per_eV_per_atom": 0.32, "dimensions_of_bonding": 2, "is_polar": false, "nearest_neighbours_Å": {"Ni–Se": 2.4, "Pt–Se": 2.49}, "neighbours": {"Ni": "6 Se (4 at 2.40 and 2 at 2.43 Å) [NiSe₆ octahedron, angles 81 to 99°]", "Pt": "6 Se (2 at 2.49 and 4 at 2.50 Å) [PtSe₆ octahedron, angles 82 to 98°]", "Se1": "1 Ni at 2.43 Å and 2 Pt at 2.50 Å", "Se2": "2 Ni at 2.40 Å and 1 Pt at 2.49 Å"}, "shortest_distances_of_other_pairs_Å": {"Ni–Pt": 3.65, "Ni–Ni": 3.65, "Pt–Pt": 3.65}, "lowest_mixture_of_other_formulas": [{"formula": "NiSe2", "space_group": "Pa-3", "share_of_atoms": 0.5, "formation_energy_eV_per_atom": -0.346, "structure_is_from": "the Materials Project"}, {"formula": "PtSe2", "space_group": "P-3m1", "share_of_atoms": 0.5, "formation_energy_eV_per_atom": -0.443, "structure_is_from": "the Materials Project"}], "energy_above_that_mixture_meV_per_atom": 19}, "notes_on_the_results": {"notes": ["Through its 6 Se, Ni shares edges with 2 Ni and 4 Pt. Through its 6 Se, Pt shares edges with 4 Ni and 2 Pt.", "The strongest bonds, judged by their lengths, form layers, and the shortest contact between those is Se–Se at 3.30 Å.", "The magnetic order is undecided, since the lowest states are too close to rank with confidence. DFT often gives a metal weak moments that the real one lacks, so this one's may not be real."]}, "run_times": {"relaxation_and_ground_state": ["The learned potential PET-OMat, first guess at the structure, which DFT may not use (6 atoms): 10 s on 4 vCPUs (AMD EPYC).", "r²SCAN+rVV10 single point, 4 runs (6 atoms): from 10 s (80 k-points, spin-polarised) to 22 s (280 k-points, spin-polarised, light settings) on 4 vCPUs (AMD EPYC), summing to 62 s.", "r²SCAN+rVV10 single point, 13 runs (spin-polarised, light settings): from 6 s (6 atoms, 294 k-points) to 20 s (12 atoms, 144 k-points) on 16 vCPUs (AMD EPYC), summing to 2.5 min.", "r²SCAN+rVV10 relaxation, 5 runs (spin-polarised): from 20 s (6 atoms, 300 k-points, 7 steps) to 74 s (12 atoms, 384 k-points, 5 steps) on 16 vCPUs (AMD EPYC), summing to 3.9 min.", "r²SCAN+rVV10 single point with band energies (6 atoms, 768 k-points, bands at 514 k-points, spin-polarised): 26 s on 16 vCPUs (AMD EPYC).", "r²SCAN+rVV10 single point with density of states (6 atoms, 160 k-points, 1,280-point k-mesh for the density of states, spin-polarised): 13 s on 16 vCPUs (AMD EPYC).", "r²SCAN+rVV10+SOC single point with density of states (6 atoms, 160 k-points, 1,280-point k-mesh for the density of states): 40 s on 16 vCPUs (AMD EPYC).", "Together these used 2.1 vCPU-hours."]}}